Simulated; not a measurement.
{"formula": "Pd2SnGe", "space_group": "Pmc2_1", "property": "relaxed structure and formation energy", "method": {"name": "r²SCAN", "program": "dft", "known_error": "On alloys and other crystals with few anions or none in our tests, it missed measured formation enthalpies by 0.05 eV per atom and volumes by 1.5% on average. Its competing phases and elements may have used any of our builds. Put on one zero, their energies agreed within 0.13 meV per atom in nine of ten, but about one magnetic run in fifty ended in another state."}, "notes": ["A learned potential took the relaxation's first steps, and DFT finished it. No distortion of lower symmetry was looked for, except any that an order of spins or orbitals brings, so the crystal may be unstable against one.", "The values with spin–orbit coupling rest on a further run, with no atom moved. All the others leave it out.", "The hull is built from a list of measured and predicted phases of these elements, in the same method. Most of those were relaxed by a learned potential and then loosely by DFT, which in a few left the potential's cell as it was.", "In our tests the cohesive energies of 22 transition metals missed by 0.4 eV per atom on average, and a compound carries its elements' errors in proportion.", "The states at the Fermi level are averaged over about 0.1 eV.", "A label such as Pd1 counts that element's sites, in the structure's order.", "The formation energy is relative to fcc Pd (ferromagnetic in r²SCAN, unlike the real metal; the moments lower that metal by about 10 meV per Pd atom), grey Sn and diamond Ge.", "r²SCAN puts grey tin, the reference for Sn, about 0.1 eV per atom too far below white tin, the metal (against the real difference in Mehl et al., arXiv:2010.07168). So a metal's formation energy can be about 0.1 eV too high for each Sn atom, as our fit to measured intermetallics also finds, with a wide scatter. That changes its energy above the hull only where elemental Sn is a competing phase."], "values": {"formation_energy_eV_per_atom": -0.43, "energy_above_hull_meV_per_atom": 31, "cohesive_energy_eV_per_atom": 4.26, "band_gap_eV": 0.0, "states_at_fermi_level_per_eV_per_atom": 0.27, "unenhanced_sommerfeld_coefficient_mJ_per_K2_per_mol_of_atoms": 0.64, "density_g_per_cm3": 9.37, "volume_Å3_per_atom": 17.91, "magnetic_order": "none", "formation_energy_with_spin_orbit_eV_per_atom": -0.425, "band_gap_with_spin_orbit_eV": 0.0, "states_at_fermi_level_with_spin_orbit_per_eV_per_atom": 0.27, "dimensions_of_bonding": 3, "is_polar": true, "nearest_neighbours_Å": {"Pd–Ge": 2.48, "Pd–Sn": 2.65}, "neighbours": {"Pd1": "4 Ge (2 at 2.59 and 2 at 2.67 Å), 2 Sn at 2.66 and 2.71 Å and 4 Pd at 3.05 Å", "Pd2": "2 Ge at 2.48 and 2.95 Å, 4 Sn (2 at 2.65 and 2 at 2.73 Å) and 4 Pd (2 at 3.05 and 2 at 3.14 Å)", "Sn": "6 Pd at 2.65 to 2.73 Å and 2 Ge at 3.13 Å", "Ge": "6 Pd at 2.48 to 2.95 Å and 2 Sn at 3.13 Å"}, "shortest_distances_of_other_pairs_Å": {"Ge–Ge": 3.62, "Sn–Sn": 3.67}, "lowest_mixture_of_other_formulas": [{"formula": "PdGe", "space_group": "Pnma", "share_of_atoms": 0.5, "formation_energy_eV_per_atom": -0.418, "structure_is_from": "the Materials Project"}, {"formula": "PdSn", "space_group": "Pnma", "share_of_atoms": 0.5, "formation_energy_eV_per_atom": -0.503, "structure_is_from": "the Materials Project"}], "energy_above_that_mixture_meV_per_atom": 31}, "structure": {"cell": {"a": 3.714, "b": 6.479, "c": 5.954}, "sites": [["Pd", "2a", 0, 0.0508, 0], ["Pd", "2b", 0.5, 0.4236, 0.0015], ["Sn", "2a", 0, 0.3342, 0.3226], ["Ge", "2b", 0.5, 0.1592, 0.7004]], "relaxed_in": "r²SCAN", "before_relaxation": {"source": "a calculated one from the Open Quantum Materials Database", "space_group": "Pmc2_1", "cell": {"a": 3.783, "b": 6.481, "c": 6.009}, "sites": [["Pd", "2a", 0, 0.0529, 0], ["Pd", "2b", 0.5, 0.4218, 0.0049], ["Sn", "2a", 0, 0.3368, 0.3254], ["Ge", "2b", 0.5, 0.1557, 0.7013]]}}, "notes_on_the_results": {"notes": ["Another structure of this formula, one from Alexandria in space group P2_1/c, lies 25 meV per atom below the crystal. That structure has a formation energy of −0.454 eV per atom and 17.8 Å³ per atom, and is listed with 16 atoms in its primitive cell. On its own mesh of k-points, that structure's gap is zero in r²SCAN.", "No lower state came from starting with parallel spins.", "Its electrons could fill whole bands, but these overlap the next by at least 1.98 eV."]}, "run_times": {"relaxation_and_ground_state": ["The learned potential PET-MAD, first guess at the structure, which DFT may not use (8 atoms): 8 s on 4 vCPUs (AMD EPYC).", "r²SCAN single point, 5 runs (8 atoms): from 16 s (224 k-points, light settings) to 46 s (600 k-points) on 4 vCPUs (Intel Xeon), summing to 2.3 min.", "r²SCAN relaxation (8 atoms, 280 k-points, 6 steps): 18 s on 16 vCPUs (Intel Xeon).", "r²SCAN single point with band energies (8 atoms, 320 k-points, bands at 282 k-points): 17 s on 16 vCPUs (Intel Xeon).", "r²SCAN single point with density of states (8 atoms, 128 k-points, 1,024-point k-mesh for the density of states): 39 s on 4 vCPUs (Intel Xeon).", "r²SCAN+SOC single point with density of states (8 atoms, 128 k-points, 1,024-point k-mesh for the density of states): 46 s on 16 vCPUs (Intel Xeon).", "Together these used 34 vCPU-minutes."]}}